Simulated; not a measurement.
{"formula": "CuCd(SeO3)2", "space_group": "P2_1/c", "property": "relaxed structure and ground state", "method": {"name": "AM05", "program": "VASP 6.6.1", "in_general": "The crystal is relaxed with density functional theory in VASP, a plane-wave PAW code, using AM05, a GGA functional, with spin. DFT starts from a learned potential's guess (PET-MAD or PET-OMat) where that lies near the starting structure, and from the starting structure too where the guess goes far. A few collinear magnetic orders are tried wherever a moment survives, and the relaxation keeps the starting symmetry unless such an order lowers it. All this is at 0 K, for perfectly ordered crystals, without zero-point energy, spin–orbit coupling, a Hubbard U or long-range dispersion forces. VASP gives the energies, forces and stresses, and our own optimiser moves the atoms and the cell, with the stress corrected for the finite cutoff."}, "caution": "Some of these results are doubtful; see the notes after them.", "values": {"volume_Å3_per_atom": 15.45, "density_g_per_cm3": 4.62, "band_gap_eV": 0.83, "least_direct_gap_eV": 0.83, "magnetic_order": "antiferromagnetic", "net_spin_moment_μB_per_formula_unit": 0.0, "largest_atomic_spin_moment_μB": 0.57}, "structure": {"cell": {"a": 7.272, "b": 11.673, "c": 7.316, "beta": 95.68}, "sites": [["Cu", "4e", 0.1888, 0.0996, 0.4847], ["Cd", "4e", 0.2472, 0.0286, 0.0135], ["Se", "4e", 0.0555, 0.7159, 0.7226], ["Se", "4e", 0.4349, 0.5974, 0.1899], ["O", "4e", 0.0385, 0.6407, 0.9219], ["O", "4e", 0.0307, 0.6089, 0.5579], ["O", "4e", 0.1585, 0.2204, 0.3051], ["O", "4e", 0.2779, 0.0138, 0.7016], ["O", "4e", 0.3592, 0.0234, 0.3321], ["O", "4e", 0.469, 0.6196, 0.4211]], "relaxed_in": "AM05", "starting_structure": "a measured one from the Crystallography Open Database", "before_relaxation": {"space_group": "P2_1/c", "cell": {"a": 7.515, "b": 10.394, "c": 7.257, "beta": 94.4}, "sites": [["Cu", "4e", 0.1835, 0.0819, 0.4769], ["Cd", "4e", 0.2396, 0.0497, 0.0134], ["Se", "4e", 0.0676, 0.7201, 0.7462], ["Se", "4e", 0.4468, 0.6071, 0.1975], ["O", "4e", 0.0433, 0.6198, 0.9278], ["O", "4e", 0.0477, 0.6139, 0.5687], ["O", "4e", 0.139, 0.2109, 0.2787], ["O", "4e", 0.2882, 0.011, 0.7123], ["O", "4e", 0.3685, 0.0144, 0.3305], ["O", "4e", 0.4866, 0.6382, 0.424]]}}, "measured": ["Measured at an unlisted temperature: a = 7.515 Å, b = 10.394 Å, c = 7.257 Å and β = 94.40° (Cao et al., Dalton Transactions, 2015; COD 7035127). The relaxed volume is 9.3% larger. In the measured cell, the relaxed fractional coordinates put every atom within 0.26 Å of its measured place."], "notes_on_the_results": {"notes": ["Relaxed CuCd(SeO₃)₂: space group P2_1/c, 40 atoms in the primitive cell, 15.45 Å³ per atom, 4.62 g/cm³", "Neighbours: Cu has 4 O (1 at 1.91, 2 at 1.93 and 1 at 1.96 Å) [CuO₄, with angles of 89 to 161°]. Cd has 6 O at 2.24 to 2.50 Å. Se1 and Se2 have 3 O at 1.71 to 1.75 Å [SeO₃ trigonal pyramid]. O1 and O3 have 1 Se at 1.72 Å and 1 Cu at 1.91 to 1.93 Å (Se–O–Cu 116 to 125°). O2 and O6 have 1 Se at 1.71 to 1.73 Å and 2 Cd at 2.24 to 2.50 Å. O4 and O5 have 1 Se at 1.74 to 1.75 Å, 1 Cu at 1.93 to 1.96 Å (Se–O–Cu 115 to 121°) and 1 Cd at 2.32 to 2.39 Å. The shortest Cu–Cd distance is 3.61 Å, Cu–Cu 3.62 Å and Cd–Cd 3.64 Å.", "Elemental O couldn't be calculated in AM05, so there is no formation energy.", "Magnetism: antiferromagnetic, with no net moment. Spins are opposed in all of the Cu–Cu pairs at 3.62 Å and in 1/3 at 5.07 Å. The spins form alternating (100) layers, 2.7 to 4.5 Å apart. The moments within atomic spheres, whose radii are about 0.4 of each atom's shortest bond and so grow with it, are Cu ±0.57, O1 ±0.10, O3 ±0.10, O4 ±0.06, O5 ±0.07 μB.", "This is the lowest state found from 15 collinear starts. On the structure relaxed from parallel spins, rougher runs with fewer k-points give the states these energies in meV per Cu, by the share of Cu–Cu pairs that are opposed: none at 3.62 Å and 1/3 at 5.07 Å, −3.8; this order (all at 3.62 Å and 1/3 at 5.07 Å), −3.4; all at 3.62 Å and none at 5.07 Å, −0.1; parallel, 0. With the full k-points, and relaxed only where that promised a gain, this state lies 3.4 meV per Cu below parallel spins. Relaxing this order promised next to no gain, so its structure is the one to which the parallel start relaxed. The order that is lowest in the list has no final run to set against this one, so the pattern of the opposed spins is in doubt. The list leaves out further states, from +0.8 up.", "Band gap (AM05): 0.83 eV, direct, at the zone-boundary point k = (0.5, 0.5, 0). Here k is in the reciprocal axes of the conventional cell."], "on_the_method": {"caveats": ["Relaxing this order promised next to no gain, so its structure is the one to which the parallel start relaxed. The order that is lowest in the list has no final run to set against this one, so the pattern of the opposed spins is in doubt."]}}, "run_times": {"this_calculation": ["The learned potential PET-MAD, first guess at the structure, which DFT may not use (40 atoms): 17 s on 4 vCPUs (AMD EPYC).", "VASP, AM05 single point, 22 runs: from 3.2 min (40 atoms, 24 k-points, spin-polarised, light settings) to 5.1 h (80 atoms, 8 k-points, spin-polarised, light settings) on 32 vCPUs, summing to 30 h.", "The learned potential PET-OMat, finite-difference Hessian to precondition DFT's relaxation, 4 runs (40 atoms): 12 to 19 s each on 4 vCPUs, summing to 58 s.", "VASP, AM05 relaxation, 4 runs (40 atoms, spin-polarised): from 17 min (16 k-points, 3 steps) to 1.7 h (24 k-points, 13 steps) on 32 vCPUs (AMD EPYC), summing to 3.9 h.", "VASP, AM05 single point with band energies (40 atoms, 36 k-points, bands at 128 k-points, spin-polarised): 39 min on 32 vCPUs (AMD EPYC).", "Together these used 1096 vCPU-hours."]}}